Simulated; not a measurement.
{"formula": "Ca2Au5Ga3", "space_group": "Cmc2_1", "property": "orbital make-up of the electronic states", "method": {"name": "r²SCAN, with Löwdin's projections of the states", "program": "our DFT code", "known_error": "In our tests on 61 crystals, our DFT code and VASP agreed within 0.05 eV on a centre and 1 point on a share nine times in ten, but another choice of orbitals often changes a share by 10 to 60% of itself, and typically moves a centre by 0.1 eV, or by 0.3 for an early metal's d and 0.7 for a metal's p."}, "notes": ["Our DFT code projects the states on free atoms' orbitals, made orthogonal by Löwdin's method, and our own script averages over energy, so counts and shares are approximate.", "A shell's centre is the mean energy of the middle 80% of its filled states, over all its element's atoms, and its marks are the means around their 10% and 90% points. Its count includes its share of the bonds, so a formally empty shell has one too.", "Energies are from the Fermi level, and states are counted down to −12 eV, or −17 for Ga 4s and Ga 4p. A shell may have gaps between its marks, so its centre is a mean and needn't be a level. Weight in a distant band can pull a mark far out, and the centre too.", "Densities of states are of both spins, and are converged to about 5%, except beside narrow peaks and in dips. Those at the Fermi level are averaged over about 0.1 eV, so beside a steep edge they take in its tail.", "The rest of the states lies in shells that aren't named, such as most elements' outer s, or in no orbital, as between the atoms. Most metals' empty p shells aren't projected on, so their neighbours' counts and shares take in part of that weight.", "The empty d shell of Ca is projected on for the shares, and not for the counts.", "The d shell of Ca is wide enough to take in part of the neighbours' states, so its weight at the Fermi level can be too high.", "These states are calculated without spin–orbit coupling, which would split Au 5d."], "structure": {"cell": {"a": 4.529, "b": 24.383, "c": 7.151}, "sites": [["Ca", "4a", 0, 0.0207, 0], ["Ca", "4a", 0, 0.3228, 0.0514], ["Au", "4a", 0, 0.1023, 0.6975], ["Au", "4a", 0, 0.2084, 0.8612], ["Au", "4a", 0, 0.2101, 0.2779], ["Au", "4a", 0, 0.3803, 0.4697], ["Au", "4a", 0, 0.4468, 0.8029], ["Ga", "4a", 0, 0.1063, 0.3248], ["Ga", "4a", 0, 0.2767, 0.5711], ["Ga", "4a", 0, 0.4506, 0.1837]], "relaxed_in": "r²SCAN", "starting_structure": "a calculated one from the Alexandria database"}, "values": {"filled_shells": {"Au 5d": {"electrons_per_atom": 9.7, "centre_eV": -4.88, "lower_mark_eV": -6.1, "upper_mark_eV": -3.4}, "Ga 4s": {"electrons_per_atom": 1.5, "centre_eV": -6.43, "lower_mark_eV": -9.0, "upper_mark_eV": -1.5}, "Ga 4p": {"electrons_per_atom": 2.6, "centre_eV": -3.28, "lower_mark_eV": -6.5, "upper_mark_eV": -0.4}}, "states_at_the_fermi_level_per_eV_per_atom": 0.35, "mean_states_per_eV_per_atom_in_ranges_from_the_fermi_level": {"−1.5 to 0 eV": 0.34, "−0.3 to 0 eV": 0.35, "0 to 0.3 eV": 0.41, "0 to 1.5 eV": 0.36}, "shares_at_the_fermi_level_percent": {"Ga 4p": 45, "Ca 3d": 19, "Au 5d": 11, "Ga 4s": 5, "the rest": 19}, "states_at_the_fermi_level_per_eV_per_atom_of_its_element": {"Ca 3d": 0.34, "Au 5d": 0.081, "Ga 4s": 0.062, "Ga 4p": 0.53}}, "ground_state": {"method": "r²SCAN", "program": "our DFT code", "energy_above_hull_meV_per_atom": 45, "magnetic_order": "none"}, "notes_on_the_results": {"notes": ["Within 1.5 eV of the Fermi level the density of states, per eV and atom and averaged over about 0.1 eV, is highest (0.44) at +0.20 eV. Within 1.5 eV of the Fermi level it is lowest (0.28) at the lower end of that range."]}, "run_times": {"this_property": ["Our DFT code, r²SCAN single point with density of states, 2 runs (20 atoms, 320 k-points, 2,025-point k-mesh for the density of states): 7.4 to 10 min each on 16 vCPUs (Intel Xeon).", "Of these, the runs added for the analysis of the shells (methods run: r²SCAN) used 2.0 vCPU-hours.", "Of these, the runs added for the analysis of the Fermi level (methods run: r²SCAN) used 2.7 vCPU-hours.", "A calculation may also rest on runs that weren't added for it."]}}